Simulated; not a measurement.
{"formula": "Ba6BiSb2Br3", "space_group": "C2/m", "property": "orbital make-up of the electronic states", "method": {"name": "r²SCAN+rVV10, with Löwdin's projections of the states", "program": "our DFT code", "known_error": "In our tests on 61 crystals, our DFT code and VASP agreed within 0.05 eV on a centre and 1 point on a share nine times in ten, but another choice of orbitals often changes a share by 10 to 60% of itself, and typically moves a centre by 0.1 eV, or by 0.3 for an early metal's d and 0.7 for a metal's p."}, "notes": ["Our DFT code projects the states on free atoms' orbitals, made orthogonal by Löwdin's method, and our own script averages over energy, so counts and shares are approximate.", "A shell's centre is the mean energy of the middle 80% of its filled states, over all its element's atoms, and its marks are the means around their 10% and 90% points. Its count includes its share of the bonds, so a formally empty shell has one too.", "Energies are from the valence-band top, and states are counted down to −17 eV. A shell may have gaps between its marks, so its centre is a mean and needn't be a level. Weight in a distant band can pull a mark far out, and the centre too.", "The shares of the highest filled and the lowest empty state are means over any states that are degenerate with them. Those within 0.3 eV can differ, since a flatter band nearby can outweigh that state.", "The rest of the states lies in shells that aren't named, such as most elements' outer s, or in no orbital, as between the atoms. Most metals' empty p shells aren't projected on, so their neighbours' counts and shares take in part of that weight.", "The empty d shell of Ba is projected on for the shares, and not for the counts.", "The d shell of Ba is wide enough to take in part of the neighbours' states, so its weight in the filled states can be too high.", "These states are calculated without spin–orbit coupling, which would split Ba 5p, Bi 6p, Br 4p and Sb 5p, and could mix or swap the make-up of the band edges.", "The remaining notes are on the crystal's structure and ground state.", "The ground state's two gaps alone don't show whether spin–orbit coupling has inverted the bands.", "Without spin–orbit coupling, the gap in r²SCAN+rVV10 of a compound of Pb, Bi or Po can be far wider than the real one, as it is in PbTe and Bi₂Te₃.", "With spin–orbit coupling a gap in r²SCAN+rVV10 is usually too narrow, unless the bands are inverted, so it needn't be nearer the real one than the gap without."], "structure": {"cell": {"a": 21.083, "b": 5.023, "c": 9.603, "beta": 99.42}, "sites": [["Ba", "4i", 0.1648, 0, 0.0932], ["Ba", "4i", 0.1699, 0, 0.5765], ["Ba", "4i", 0.4969, 0, 0.7543], ["Bi", "2a", 0, 0, 0], ["Sb", "4i", 0.3334, 0, 0.6653], ["Br", "2c", 0, 0, 0.5], ["Br", "4i", 0.333, 0, 0.1659]], "relaxed_in": "r²SCAN+rVV10", "starting_structure": "a calculated one from the Alexandria database"}, "values": {"filled_shells": {"Ba 5p": {"electrons_per_atom": 6.0, "centre_eV": -13.46, "lower_mark_eV": -13.6, "upper_mark_eV": -13.4}, "Bi 6s": {"electrons_per_atom": 1.8, "centre_eV": -9.03, "lower_mark_eV": -9.8, "upper_mark_eV": -9.0}, "Bi 6p": {"electrons_per_atom": 5.0, "centre_eV": -0.5, "lower_mark_eV": -1.1, "upper_mark_eV": -0.2}, "Sb 5s": {"electrons_per_atom": 1.8, "centre_eV": -7.45, "lower_mark_eV": -7.9, "upper_mark_eV": -7.4}, "Sb 5p": {"electrons_per_atom": 5.0, "centre_eV": -0.62, "lower_mark_eV": -1.1, "upper_mark_eV": -0.2}, "Br 4p": {"electrons_per_atom": 5.8, "centre_eV": -4.47, "lower_mark_eV": -4.7, "upper_mark_eV": -4.3}}, "shares_within_0.3_eV_of_the_valence_band_top_percent": {"Sb 5p": 34, "Bi 6p": 32, "Ba 5d": 31, "Br 4p": 1, "the rest": 3}, "shares_within_0.3_eV_of_the_conduction_band_bottom_percent": {"Ba 5d": 93, "Sb 5p": 1, "Br 4p": 1, "Bi 6p": 1, "the rest": 4}, "shares_of_the_highest_filled_state_percent": {"Bi 6p": 65, "Ba 5d": 28, "Br 4p": 3, "Sb 5p": 2, "the rest": 2}, "shares_of_the_lowest_empty_state_percent": {"Ba 5d": 97, "the rest": 3}}, "ground_state": {"method": "r²SCAN+rVV10", "program": "our DFT code", "energy_above_hull_meV_per_atom": 36, "magnetic_order": "none"}, "notes_on_the_results": {"notes": ["The highest energy at which Ba 5p holds most of the states is −13.28 eV, and the next band begins 4.20 eV above that."]}, "run_times": {"this_property": ["Our DFT code, r²SCAN+rVV10 single point with density of states, 2 runs (12 atoms, 108 k-points, 864-point k-mesh for the density of states): 2.5 to 2.8 min each on 16 vCPUs (Intel Xeon).", "Of these, the runs added for the analysis of the shells (methods run: r²SCAN+rVV10) used 45 vCPU-minutes.", "Of these, the runs added for the analysis of the band edges (methods run: r²SCAN+rVV10) used 39 vCPU-minutes.", "A calculation may also rest on runs that weren't added for it."]}}